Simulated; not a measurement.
{"formula": "SrRuSi2", "space_group": "P2_1/m", "property": "optical response and colour of a metal", "method": {"name": "r²SCAN", "program": "dft", "known_error": "In our tests on 21 metals, its reflectance near 633 nm missed the measured one by 4 percentage points in the median, but by 19 to 28 in copper, TiN and AuAl₂, and in an earlier test by 38 in VN."}, "notes": ["The spectrum is that of independent particles, without local fields or spin–orbit coupling. The free electrons' damping isn't calculated, but taken as 0.1 eV. The transitions between bands are smeared by 0.1 eV, and their lifetimes, which would smooth peaks and dips, are left out.", "A reflectance is a flat surface's at normal incidence, and the colour is that of its mirror reflection in daylight. They and ε are means over polarisations. The film is free-standing and has that mean ε, and the sunlight is AM1.5G. The sphere is far smaller than the wavelength, and a value for a range is a mean over photon energy. The dip is the lowest clear local minimum from 390 to 750 nm, and its place is only rough.", "The lowest plasmon is taken as the first energy at which ε₁ rises through zero with an ε₂ under 2, or under 5 if that zero is sharp. The strongest peak of energy loss can lie far higher. Over 8 eV ε₁ often grazes zero, so the plasmon can be many eV wide, and another zero could have counted. Its energy hasn't been tested against measurement."], "structure": {"cell": {"a": 4.632, "b": 4.045, "c": 8.441, "beta": 102.92}, "sites": [["Sr", "2e", 0.0818, 0.25, 0.1969], ["Ru", "2e", 0.3782, 0.25, 0.6113], ["Si", "2e", 0.4662, 0.25, 0.9082], ["Si", "2e", 0.8273, 0.25, 0.5066]], "relaxed_in": "r²SCAN", "starting_structure": "a calculated one from the Open Quantum Materials Database"}, "values": {"unscreened_plasma_energy_of_free_electrons_eV": 3.71, "least_unscreened_plasma_energy_over_polarisations_eV": 2.72, "polarisation_of_plasmon_and_onset": "in the direction in which the crystal conducts best", "lowest_plasmon_eV": 15.65, "interband_onset_eV": null, "reflectance_percent": {"450 nm": 44, "550 nm": 42, "633 nm": 41, "650 nm": 40}, "permittivity_at_633_nm": {"ε1": 5.6, "ε2": 13}, "dip_in_reflectance": {"wavelength_nm": 670, "reflectance_percent": 40}, "interband_ε2": {"0.5 eV": 40, "0.75 eV": 24, "1 eV": 16, "1.25 eV": 14, "1.5 eV": 12, "2 eV": 13, "3 eV": 11, "5 eV": 6.6}, "colour_CIELAB": {"L*": 71, "a*": 0, "b*": -2, "C*": 2}, "sunlight_absorbed_by_an_opaque_piece_percent": 52, "daylight_through_a_10_nm_film_percent": 33, "width_of_hyperbolic_range_eV": 0.0, "absorption_of_a_small_sphere_in_water_um2_per_um3": {"400 to 700 nm": 16, "700 to 1350 nm": 9.0}, "mean_interband_ε2_from_800_to_2500_nm": 19}, "ground_state": {"method": "r²SCAN", "program": "dft", "energy_above_hull_meV_per_atom": 18, "magnetic_order": "none"}, "notes_on_the_results": {"notes": ["The free electrons' plasma energy is 3.71 eV (4.3 along b, 3.9 at 30° from a and 2.7 at 17° from c). The plasmon is given for light polarised in the direction in which the crystal conducts best. That polarisation's ε₁ first rises through zero at 1.39 eV, but with an ε₂ of 12 that is too damped to count as a plasmon. The lowest zero that is sharp, or has little loss, is the plasmon at 15.65 eV.", "For light polarised in the direction in which the crystal conducts best, the ε₂ of the transitions between bands is already over 1 at 0.3 eV, the lowest energy that is looked at, so no onset is given. A clear window, in which it stays under 1 just above the plasmon, is looked for only where the plasmon lies under 5 eV.", "At 633 nm, by axis, ε is 4.3 + 16i at 9° from c, 5.2 + 9.1i nearly perpendicular to the bc plane and 7.1 + 14i along b. Depending on the polarisation, the reflectance runs from 34 to 46%, a contrast of 12 points.", "The absorption of a small sphere of it in water has no strong, clear peak between 0.5 and 5 eV, but rises to 62 μm² per μm³ by 5 eV. The sphere's plasmon needs ε₁ near −3.5 and a small ε₂.", "From 3.69 eV to 5.58 eV, ε₁ is negative for one polarisation and positive for another, and that is the widest of several such stretches. But to count as hyperbolic it has to be larger in size than ε₂ in both, and no such range is 0.05 eV wide. Within that stretch it comes nearest at 4.04 eV, where ε is −2.7 + 9.5i along b and 3.5 + 7.5i at 35° from a."]}, "run_times": {"this_property": ["r²SCAN single point with independent-particle optics (8 atoms, 420 k-points, 65 empty bands, k·p interpolation between the k-points): 39 min on 4 vCPUs (AMD EPYC)."]}}